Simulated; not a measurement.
{"formula": "ZnCO3", "space_group": "R-3c", "property": "point defect", "of": {"defect": "In on Zn's site"}, "method": {"name": "HSE06 supercell at one k-point, with the atoms held where r²SCAN left them after a search in PBEsol, and corrected for its size", "program": "VASP 6.6.1, with our DFT code for the band gap and the permittivities, and pydefect 0.10.1 for the correction", "known_error": "Twenty donors' levels were 0.13 eV from measured ones on average, but the eight deeper than 0.1 eV were 0.3 off and the worst 1.2."}, "notes": ["Charges from +1 to −1 were calculated, in a supercell of 110 atoms whose images lie 10.3 Å apart. There, at one mean-value k-point, away from Γ, VASP relaxed ten defect structures with PBEsol, and then, with r²SCAN, the best at each charge that the defect held. A relaxation stops, often at its first step in the second functional, once it is predicted to gain under 4 meV more in the first or 8 meV in the second, and that gain is counted. One that runs out of steps may have up to 50 meV left. The size correction (after Kumagai and Oba) uses a static permittivity of 8.9 to 10.1 by axis.", "Only the nearest neighbours are listed, so longer bonds may be left out.", "The remaining notes are on the crystal's structure and ground state.", "The gap in r²SCAN is typically 20 to 30% too narrow, by our tests."], "caution": "Some of these results are doubtful; see the notes after them.", "values": {"host_band_gap_eV": 5.83, "stable_charges": null, "transition_levels": [{"charges": "+1/-1", "above_valence_band_eV": null, "below_conduction_band_eV": null}]}, "structure": {"cell": {"a": 4.65, "c": 14.959}, "sites": [["Zn", "6b", 0, 0, 0], ["C", "6a", 0, 0, 0.25], ["O", "18e", 0.2763, 0, 0.25]], "relaxed_in": "r²SCAN", "starting_structure": "a measured one from the Crystallography Open Database"}, "ground_state": {"method": "r²SCAN", "program": "our DFT code", "energy_above_hull_meV_per_atom": 0, "magnetic_order": "none"}, "notes_on_the_results": {"notes": ["VASP then ran HSE06 on three of the defect's structures and on the perfect cell, with the atoms held. Those are the states that were stable in r²SCAN or might become so, and the hybrid hasn't tested any other charge. The valence-band top is the perfect cell's highest level, moved by r²SCAN's step from its k-point to the true top, and the gap of 5.8 eV is HSE06's by our DFT code.", "The study in r²SCAN has these doubts. At a charge of −1, but for the move of the conduction-band bottom to HSE06's, electrons are bound hardly more deeply than in the perfect crystal, if at all, and may lie on the host. So that charge isn't counted. Whether a charge more negative than +1 is stable isn't known, since that turns on an energy that this method can't give. The hybrid ran only on its structures, so a level beside a charge of −1 isn't settled here either.", "As the Fermi level rises through the gap, the defect's charge seems to go from +1 to −1. (+1/−1) isn't settled, and came out 4.72 eV above the valence-band top and 1.11 eV below the conduction-band bottom. It takes more than one electron at once (negative U), and there the charge 0 lies 0.15 eV higher.", "Counting from the valence-band top, the study from r²SCAN's energies, in the same gap, has (+1/−1) at 4.66 eV. Not all of that study's levels are settled.", "At a charge of +1, it has 6 O at 2.15 Å, where Zn had 6 O at 2.11 Å. At a charge of −1, it has 6 O at 2.46 Å, where Zn had 6 O at 2.11 Å.", "HSE06 often makes so wide a gap too narrow, by a few tenths of an eV or, in the widest, by over 2 eV, so levels may lie further from one edge or both than is given, and one just inside the true gap may be missed.", "The remaining notes are on the crystal's structure and ground state.", "Learned potentials relaxed some other structures of this formula and put them higher, and DFT didn't calculate them, so one may still be lower."]}, "run_times": {"this_property": ["Our DFT code, r²SCAN single point (10 atoms, 100 k-points): 6 s on 4 vCPUs (AMD EPYC).", "Our DFT code, HSE06 single point with band energies (10 atoms, 4×4×4 k-mesh, bands at 2 k-points): 12 s on 16 vCPUs (AMD EPYC).", "Our DFT code, r²SCAN single point with band energies (10 atoms, 200 k-points, bands at 4 k-points): 6 s on 4 vCPUs (AMD EPYC).", "Our DFT code, r²SCAN DFPT Γ-point phonons, permittivity and Born charges with their ground state (10 atoms, 100 k-points, further k-points of its own for the field's response): 12 s on 16 vCPUs (AMD EPYC).", "pydefect, finite-size charge corrections, 11 runs: 2 to 4 s each on 4 vCPUs, summing to 26 s.", "Its runs, timed or not, include those on the perfect crystal, and the semilocal search for the defect's structures."]}}